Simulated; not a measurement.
{"series": "CH3C(CH)C(CH2)CH3* → CH3C(C)C(CH2)CH3* + H*, on the clean faces of conductors", "what_changes": "the face", "about": "These values are gathered from the members' own records, and the series may have further members that aren't given here. A pair of members is compared in the methods that have both. The methods disagree on it if two put it in opposite orders, each by more than any stated margin, and it's otherwise too close to tell if one is within that margin. Signs are counted likewise. A percentage is null where the mean size is within the margin. Agreement between methods doesn't show that they're right.", "quantities": [{"quantity": "the reaction's energy, in eV", "methods_and_checks": ["Plane-wave PAW DFT. rev-vdW-DF2 made the structures and vibrations, from starts that learned potentials proposed, and r²SCAN+rVV10, optB88-vdW and RPBE are single points on those structures. optB88-vdW is close kin to rev-vdW-DF2, so their agreement shows little, and RPBE has no dispersion, so it binds large fragments too weakly. A star marks what is adsorbed. Each fragment is alone in its cell on a clean face, where a film that grows is crowded and rough. Energies are electronic, with no zero-point energy unless they say so. Against 9 binding energies of H, O and small molecules on Ru, Rh and Ir, derived from measurements, the mean absolute error was 0.33 eV (29% of the mean size) in rev-vdW-DF2, 0.49 (43%) in r²SCAN+rVV10, 0.33 (29%) in optB88-vdW and 0.29 (25%) in RPBE. In rev-vdW-DF2, all of them were too strong. RPBE's error is mostly that of NH₃ and two alkanes, which it binds too weakly or not at all. In rev-vdW-DF2, 7 differences between them of over 0.2 eV (0.61 on average) were 25% off, and 100% had the right sign. So rev-vdW-DF2 missed our pass mark (0.2 eV and 25%, with differences under 50% off and 85% right in sign). Trends between faces are barely tested. No measured case had a halogen, a precursor or a large ligand, or was on Mo or a compound."], "members": [{"member": "CsCl-type RuSi(110)", "rev-vdW-DF2": 0.23, "r²SCAN+rVV10": 0.21, "optB88-vdW": 0.17, "RPBE": 0.29}, {"member": "Ru(0001)", "rev-vdW-DF2": -0.33, "r²SCAN+rVV10": -0.37, "optB88-vdW": -0.31, "RPBE": -0.33}, {"member": "Ru(10-15)", "rev-vdW-DF2": -0.78, "r²SCAN+rVV10": -0.87, "optB88-vdW": -0.77, "RPBE": -0.71}], "agreement": {"margin": 0.05, "all methods but RPBE": {"on_each_member's_sign": {"agree": 3, "disagree": 0}, "on_each_pair's_order": {"agree": 3, "disagree": 0}}, "all methods": {"on_each_member's_sign": {"agree": 3, "disagree": 0}, "on_each_pair's_order": {"agree": 3, "disagree": 0}}, "r²SCAN+rVV10 against rev-vdW-DF2": {"on_each_member's_sign": {"agree": 3, "disagree": 0}, "on_each_pair's_order": {"agree": 3, "disagree": 0}, "mean_difference": -0.05, "mean_absolute_difference_as_percent_of_the_mean_size": 11.2, "mean_absolute_difference_in_changes_between_members_as_percent_of_their_mean_size": 6.9}, "optB88-vdW against rev-vdW-DF2": {"on_each_member's_sign": {"agree": 3, "disagree": 0}, "on_each_pair's_order": {"agree": 3, "disagree": 0}, "mean_difference": -0.01, "mean_absolute_difference_as_percent_of_the_mean_size": 6.7, "mean_absolute_difference_in_changes_between_members_as_percent_of_their_mean_size": 7.9}, "RPBE against rev-vdW-DF2": {"on_each_member's_sign": {"agree": 3, "disagree": 0}, "on_each_pair's_order": {"agree": 3, "disagree": 0}, "mean_difference": 0.0433, "mean_absolute_difference_as_percent_of_the_mean_size": 9.7, "mean_absolute_difference_in_changes_between_members_as_percent_of_their_mean_size": 6.9}}}, {"quantity": "the barrier, as the rise from the reactants to the highest of them, the top and the products, in eV", "methods_and_checks": ["Plane-wave PAW DFT. rev-vdW-DF2 made the structures and vibrations, from starts that learned potentials proposed, and r²SCAN+rVV10, optB88-vdW and RPBE are single points on those structures. optB88-vdW is close kin to rev-vdW-DF2, so their agreement shows little, and RPBE has no dispersion, so it binds large fragments too weakly. A star marks what is adsorbed. Each fragment is alone in its cell on a clean face, where a film that grows is crowded and rough. Energies are electronic, with no zero-point energy unless they say so. Against 15 barriers of small molecules on Ru, Rh, Ir and NiAl, derived from measurements (three are those of functionals that match molecular beams, one of them RPBE), the mean absolute error was 0.41 eV (46% of the mean size) in rev-vdW-DF2, 0.50 (55%) in r²SCAN+rVV10, 0.35 (39%) in optB88-vdW and 0.16 (18%) in RPBE. On average rev-vdW-DF2 put the 7 from the gas 0.56 eV (77%) too low, the 5 splittings on the surface 0.29 eV (31%) too low and the 3 recombinations 0.28 eV (22%) too high. In rev-vdW-DF2, 29 differences between them of over 0.2 eV (0.87 on average) were 58% off, and 86% had the right sign. So rev-vdW-DF2 missed our pass mark (0.2 eV and 25%, with differences under 50% off and 85% right in sign). RPBE met it. Trends between faces are barely tested. No measured case had a halogen, a precursor or a large ligand, or was on Mo or a silicide."], "members": [{"member": "CsCl-type RuSi(110)", "rev-vdW-DF2": 0.61, "r²SCAN+rVV10": 0.59, "optB88-vdW": 0.65, "RPBE": 0.68}, {"member": "Ru(0001)", "rev-vdW-DF2": 0.25, "r²SCAN+rVV10": 0.25, "optB88-vdW": 0.27, "RPBE": 0.25}, {"member": "Ru(10-15)", "rev-vdW-DF2": 0.21, "r²SCAN+rVV10": 0.23, "optB88-vdW": 0.23, "RPBE": 0.21}], "agreement": {"margin": 0.05, "all methods but RPBE": {"on_each_member's_sign": {"agree": 3, "disagree": 0}, "on_each_pair's_order": {"agree": 2, "disagree": 0, "too_close_to_tell": 1}}, "all methods": {"on_each_member's_sign": {"agree": 3, "disagree": 0}, "on_each_pair's_order": {"agree": 2, "disagree": 0, "too_close_to_tell": 1}}, "r²SCAN+rVV10 against rev-vdW-DF2": {"on_each_member's_sign": {"agree": 3, "disagree": 0}, "on_each_pair's_order": {"agree": 2, "disagree": 0, "too_close_to_tell": 1}, "mean_difference": 0.0, "mean_absolute_difference_as_percent_of_the_mean_size": 3.7, "mean_absolute_difference_in_changes_between_members_as_percent_of_their_mean_size": 10.0}, "optB88-vdW against rev-vdW-DF2": {"on_each_member's_sign": {"agree": 3, "disagree": 0}, "on_each_pair's_order": {"agree": 2, "disagree": 0, "too_close_to_tell": 1}, "mean_difference": 0.0267, "mean_absolute_difference_as_percent_of_the_mean_size": 7.5, "mean_absolute_difference_in_changes_between_members_as_percent_of_their_mean_size": 5.0}, "RPBE against rev-vdW-DF2": {"on_each_member's_sign": {"agree": 3, "disagree": 0}, "on_each_pair's_order": {"agree": 2, "disagree": 0, "too_close_to_tell": 1}, "mean_difference": 0.0233, "mean_absolute_difference_as_percent_of_the_mean_size": 6.5, "mean_absolute_difference_in_changes_between_members_as_percent_of_their_mean_size": 17.5}}}]}